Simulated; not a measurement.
{"formula": "Mg7Si2O8(OH)6", "space_group": "P6_3", "property": "relaxed structure and formation energy", "method": {"name": "r²SCAN", "program": "dft", "known_error": "On oxides and halides in our tests, it missed measured formation enthalpies by 0.07 eV per atom and volumes by 1% on average. Its competing phases and elements may have used any of our builds. Put on one zero, their energies agreed within 0.13 meV per atom in nine of ten, but about one magnetic run in fifty ended in another state."}, "notes": ["A learned potential took the relaxation's first steps, and DFT finished it. No distortion of lower symmetry was looked for, except any that an order of spins or orbitals brings, so the crystal may be unstable against one.", "The hull is built from a list of measured and predicted phases of these elements, in the same method. Most of those were relaxed by a learned potential and then loosely by DFT, which in a few left the potential's cell as it was.", "The formation energy leaves out zero-point energy, which matters with so much hydrogen.", "A label such as Mg1 counts that element's sites, in the structure's order.", "The measured crystal that matches it was made under high pressure, and may be only metastable at normal pressure.", "Our list of phases has no other structure of this formula, so none was compared.", "The gap in r²SCAN is typically 20 to 30% too narrow, by our tests."], "structure": {"cell": {"a": 7.841, "c": 9.557}, "sites": [["Mg", "2b", "1/3", "2/3", 0], ["Mg", "6c", 0.0207, 0.2442, 0.9896], ["Mg", "6c", 0.0833, 0.4555, 0.7174], ["H", "6c", 0.0271, 0.6772, 0.8651], ["H", "6c", 0.1665, 0.4567, 0.1963], ["Si", "2a", 0, 0, 0.2004], ["Si", "2b", "1/3", "2/3", 0.4284], ["O", "2a", 0, 0, 0.37], ["O", "2b", "1/3", "2/3", 0.6023], ["O", "6c", 0.0277, 0.2011, 0.6256], ["O", "6c", 0.0984, 0.476, 0.118], ["O", "6c", 0.16, 0.708, 0.3696], ["O", "6c", 0.1684, 0.7309, 0.8625]], "relaxed_in": "r²SCAN", "before_relaxation": {"source": "a measured one from the Crystallography Open Database", "space_group": "P6_3", "cell": {"a": 7.856, "c": 9.564}, "sites": [["Mg", "2b", "1/3", "2/3", 0], ["Mg", "6c", 0.0186, 0.2438, 0.9902], ["Mg", "6c", 0.0825, 0.4547, 0.7172], ["H", "6c", 0.038, 0.677, 0.8629], ["H", "6c", 0.161, 0.455, 0.1979], ["Si", "2a", 0, 0, 0.2011], ["Si", "2b", "1/3", "2/3", 0.4288], ["O", "2a", 0, 0, 0.3706], ["O", "2b", "1/3", "2/3", 0.6029], ["O", "6c", 0.0274, 0.2001, 0.6269], ["O", "6c", 0.0988, 0.4766, 0.1185], ["O", "6c", 0.1591, 0.7053, 0.3709], ["O", "6c", 0.1704, 0.7337, 0.8631]]}}, "values": {"formation_energy_eV_per_atom": -2.456, "energy_above_hull_meV_per_atom": 0, "cohesive_energy_eV_per_atom": 5.05, "band_gap_eV": 5.66, "gap_is_direct": false, "least_direct_gap_eV": 5.8, "density_g_per_cm3": 2.98, "volume_Å3_per_atom": 8.77, "magnetic_order": "none", "dimensions_of_bonding": 3, "is_polar": true, "nearest_neighbours_Å": {"H–O": 0.97, "Si–O": 1.62, "Mg–O": 2.0}, "neighbours": {"Mg1": "6 O (3 at 2.04 and 3 at 2.07 Å) [MgO₆ octahedron, angles 84 to 95°]", "Mg2": "6 O at 2.00 to 2.19 Å [MgO₆ octahedron, angles 74 to 102°]", "Mg3": "6 O at 2.00 to 2.36 Å [MgO₆ octahedron, uneven bonds, angles 77 to 103°]", "H1": "1 O at 0.97 Å, facing 1 O at 2.18 Å (O–H···O 178°)", "H2": "1 O at 0.97 Å, facing 1 O at 1.94 Å (O–H···O 170°)", "Si1 and Si2": "4 O at 1.62 to 1.66 Å [SiO₄ tetrahedron, angles 102 to 116°]", "O1, O2 and O3": "1 Si at 1.62 to 1.66 Å and 3 Mg at 2.02 to 2.19 Å", "O4": "1 H at 0.97 Å and 3 Mg (1 at 2.00, 1 at 2.02 and 1 at 2.04 Å)", "O5": "1 Si at 1.65 Å and 2 Mg at 2.00 and 2.23 Å", "O6": "1 H at 0.97 Å and 4 Mg (2 at 2.07, 1 at 2.15 and 1 at 2.36 Å)"}, "shortest_distances_of_other_pairs_Å": {"Mg–Si": 2.73, "Mg–Mg": 2.98}, "lowest_mixture_of_other_formulas": [{"formula": "Mg(OH)2", "space_group": "P-3m1", "share_of_atoms": 0.517, "formation_energy_eV_per_atom": -1.871, "structure_is_from": "the Materials Project"}, {"formula": "Mg2SiO4", "space_group": "Pnma", "share_of_atoms": 0.483, "formation_energy_eV_per_atom": -3.079, "structure_is_from": "the Materials Project"}], "energy_above_that_mixture_meV_per_atom": -2}, "measured": ["Measured at an unlisted temperature: a = 7.856 Å and c = 9.564 Å (Kagi et al., Physics and Chemistry of Minerals, 2000; COD 9006822). That crystal was made under high pressure. The relaxed volume is 0.5% smaller. In the measured cell, the relaxed fractional coordinates put every atom within 0.09 Å of its measured place.", "Measured: density 2.96 g/cm³ (phase A).", "Measured: density 2.96 g/cm³ (Phase A, calculated from crystal structure).", "Measured: formation enthalpy -6935 kJ/mol, or -2.478 eV/atom (phase A, 298 K, drop-solution calorimetry).", "Measured: formation enthalpy -6935 kJ/mol (phase A, 298 K, drop-solution calorimetry).", "Measured: volume 8.81 Å³/atom (diffraction)."], "notes_on_the_results": {"notes": ["Through its 6 O, Mg1 shares edges with 6 Mg, and corners with 3 Mg (Mg–O–Mg 125°). Through its 6 O, Mg2 shares edges with 4 Mg and 1 Si, and corners with 4 Mg (Mg–O–Mg 115 to 175°) and 2 Si. Through its 6 O, Mg3 shares edges with 4 Mg, and corners with 5 Mg (Mg–O–Mg 115 to 175°) and 3 Si. Through its 4 O, Si1 shares edges with 3 Mg, and corners with 6 Mg. Through its 4 O, Si2 shares corners with 9 Mg.", "The formation energy is relative to hcp Mg, H₂ molecules, diamond Si and O₂ molecules.", "The relaxed crystal is itself among the listed phases, one from the Materials Project, and the Materials Project or the COD lists a sample in its space group.", "No moments survive from a start with parallel spins.", "The band gap is indirect, from M to Γ. The least direct gap lies at Γ."]}, "run_times": {"relaxation_and_ground_state": ["The learned potential PET-MAD, first guess at the structure, which DFT may not use (58 atoms): 18 s on 4 vCPUs (AMD EPYC).", "r²SCAN single point, 2 runs (58 atoms): 15 s (3×3×3 k-mesh, spin-polarised) and 18 s (100 k-points) on 16 vCPUs (AMD EPYC).", "r²SCAN relaxation (58 atoms, 3×3×3 k-mesh, 5 steps): 16 s on 16 vCPUs (AMD EPYC).", "r²SCAN single point with band energies, 2 runs (58 atoms, 3×3×3 k-mesh): 20 s (bands at 24 k-points) and 33 s (bands at 45 k-points) on 16 vCPUs (AMD EPYC).", "Together these used 28 vCPU-minutes."]}}